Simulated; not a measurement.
{"material": "amorphous Ag₂₄Sb₁₃Si₁₀Se₅₃", "nominal_atomic_percent": {"Ag": 24.0, "Sb": 13.0, "Se": 53.0, "Si": 10.0}, "how_its_cells_were_made": "The learned potential PET-MAD-S 1.6 cooled 6 melts of about 100 atoms (starting temperature 1400 to 1800 K) at 15 to 20 K/ps, under 1 GPa and with its pressure corrected to DFT's, to 45% of their starting temperature, and then to 300 K in a few ps. VASP, in r²SCAN+rVV10 without spin, then relaxed each glass's atoms and volume at 0 K. The melts were cooled under a load, which was chosen to bring six trial glasses near their measured densities. So fast a quench leaves more disorder than a real glass has, and the composition may really crystallise or unmix.", "cell": "Number 6 of 6. One cell's values scatter about the glass's.", "atoms_in_the_cell": {"Ag": 25, "Sb": 13, "Se": 54, "Si": 10}, "structure": {"method": "A learned potential's quench, last relaxed in r²SCAN+rVV10 by our DFT code.", "cubic_cell_side_angstrom": 13.726, "positions_angstrom": {"Ag": [[13.04, 12.25, 0.8], [7.69, 12.52, 10.06], [5.7, 0.47, 8.51], [3.13, 7.71, 7.28], [6.19, 6.28, 10.92], [5.26, 3.33, 11.46], [1.29, 2.68, 9.24], [8.14, 0.53, 4.47], [13.09, 8.54, 13.03], [0.7, 3.32, 1.48], [7.54, 9.63, 8.92], [4.05, 11.95, 8.04], [0.29, 7.67, 6.52], [3.0, 4.49, 7.63], [9.08, 6.36, 11.11], [8.33, 0.11, 7.38], [4.98, 6.57, 2.97], [9.95, 3.03, 6.77], [4.06, 8.8, 4.74], [12.46, 0.55, 8.59], [11.49, 2.77, 1.25], [6.32, 8.81, 0.06], [4.69, 0.93, 3.81], [1.43, 6.66, 0.17], [4.49, 3.68, 3.5]], "Sb": [[9.96, 9.51, 11.52], [5.37, 12.0, 2.6], [9.53, 2.02, 11.27], [10.2, 6.26, 1.31], [2.76, 10.1, 11.41], [6.79, 6.42, 6.39], [0.83, 10.92, 7.15], [11.59, 0.59, 3.27], [6.84, 3.01, 8.16], [1.41, 6.31, 3.76], [3.57, 0.21, 11.63], [11.31, 10.23, 5.46], [8.57, 11.42, 0.97]], "Se": [[4.46, 0.99, 1.12], [8.75, 11.03, 7.07], [3.19, 10.57, 3.04], [5.96, 11.4, 0.17], [10.66, 8.96, 0.19], [5.39, 5.07, 8.71], [12.56, 5.11, 0.26], [3.59, 8.48, 13.43], [4.98, 5.29, 13.02], [8.45, 6.9, 8.35], [3.85, 2.49, 5.97], [1.7, 11.62, 13.51], [7.18, 7.01, 1.75], [7.1, 10.29, 3.71], [6.96, 1.39, 12.2], [3.72, 7.82, 9.83], [8.29, 0.3, 1.8], [2.79, 5.11, 1.93], [13.29, 13.08, 10.89], [11.85, 7.28, 3.37], [12.59, 2.97, 10.64], [1.8, 1.14, 3.56], [3.66, 6.21, 5.2], [10.44, 0.75, 5.63], [7.47, 8.63, 11.34], [6.1, 13.31, 5.84], [12.36, 12.23, 6.82], [1.46, 5.33, 11.62], [11.06, 11.86, 2.64], [13.67, 4.07, 4.04], [1.47, 1.82, 13.18], [11.42, 5.22, 6.52], [0.51, 8.69, 1.69], [11.66, 6.53, 10.52], [9.04, 3.79, 9.35], [5.35, 9.76, 6.96], [8.82, 4.68, 13.09], [0.27, 9.69, 4.93], [10.06, 4.09, 3.11], [0.21, 1.98, 6.95], [0.21, 13.13, 3.35], [9.29, 11.95, 12.24], [0.84, 5.88, 8.22], [8.82, 7.52, 4.93], [6.84, 3.44, 2.05], [0.45, 8.94, 10.68], [3.75, 2.04, 9.81], [1.79, 12.73, 10.0], [9.88, 0.16, 9.46], [7.44, 3.88, 5.77], [11.49, 8.67, 7.61], [11.57, 0.68, 13.45], [2.58, 12.62, 6.07], [5.16, 12.13, 10.29]], "Si": [[1.99, 1.16, 5.87], [10.07, 7.12, 6.76], [12.84, 5.08, 11.7], [6.84, 11.09, 5.85], [1.6, 7.02, 10.04], [6.6, 1.5, 0.76], [13.3, 1.31, 12.18], [2.32, 9.83, 1.05], [6.87, 5.14, 0.45], [11.69, 5.21, 4.22]]}}, "density": {"method": "The volume that VASP's r²SCAN+rVV10 gave after the learned potential's quench.", "known_error": "It was about 4% under the measured density in 32 chalcogenide glasses and films.", "g_per_cm3": 5.67}, "thermal_conductivity": {"method": "Calculated by the harmonic theory of Allen and Feldman, in r²SCAN+rVV10 without spin, by our plane-wave PAW DFT code. That relaxed the cell's atoms again at its volume, to 0.003 eV/Å, and found its force constants by perturbation theory, at 420 eV and Γ. They were interpolated to 4×4×4 wavevectors, with the long-ranged forces of the Born charges. A mode's diffusivity sums its couplings to the others by the heat flux, and we gave that sum's delta function a Gaussian's standard deviation of 0.36 meV, which is four spacings of the lower half of the modes. The modes have Bose–Einstein statistics, and the structure is frozen at every temperature. Anharmonicity, the long free paths of sound waves, any electrons' heat and a film's interfaces are left out.", "known_error": "It usually reads low, and it failed its check on changes. For about 35 chalcogenide glasses and films at room temperature, it gave a median of about 0.75 of the measured value, and 0.6 to 1.15 for eight in ten. Most bulk selenides read about 0.7, as did Ge₂Sb₂Te₅, the best-measured film, while one laboratory's films and two Te-rich glasses mostly read high. It followed the changes among bulk Ge–Ga–Se glasses, but among like tellurides it did worse than assuming none. Other temperatures are unchecked, and many such glasses soften or crystallise below 600 K.", "at_300_k_w_per_m_k": 0.187, "along_x_y_and_z_at_300_k_w_per_m_k": [0.193, 0.179, 0.19], "by_temperature_w_per_m_k": {"100 K": 0.168, "150 K": 0.179, "200 K": 0.184, "250 K": 0.186, "300 K": 0.187, "400 K": 0.189, "500 K": 0.189, "600 K": 0.19}}, "dielectric_response": {"method": "Perturbation theory in r²SCAN+rVV10 by our DFT code, on one shifted k-point, with the ions' part from the harmonic modes at Γ. One soft mode can dominate that part in a cell.", "known_error": "These weren't checked against measurements, and defect levels in a quenched cell's gap can inflate them. In 99 chalcogenide cells the electronic constant was a median 6% above that of a method in VASP, and the static one 9%. In this cell, the program warned that the k-points may be too few for this response.", "electronic_dielectric_constant": 10.0, "static_dielectric_constant": 20.9, "mean_born_charges_e": {"Ag": 1.17, "Sb": 3.45, "Se": -1.84, "Si": 2.53}}, "run_times": ["r²SCAN+rVV10 relaxation, perturbation theory with a field and Allen–Feldman sums in our DFT code (102 atoms): 3,409 s on 16 vCPUs (AMD EPYC)."]}